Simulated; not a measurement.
{"formula": "Sr5Nb4O15", "space_group": "P-3c1", "property": "band gap", "method": {"name": "HSE06, without phonons or spin–orbit coupling, but for the values that name the coupling", "program": "dft", "known_error": "In our tests on 35 oxides of early transition metals to which it gave over 4 eV, HSE06's gap was always wider than the measured one, mostly an edge of absorption, by 1.0 eV on average."}, "values": {"band_gap_eV": 4.39, "gap_type": "indirect, but nearly direct", "valence_top_at": "M", "conduction_bottom_at": "Γ", "least_direct_gap_eV": 4.42, "least_direct_gap_at": "Γ", "band_gap_with_spin_orbit_eV": 4.37}, "structure": {"cell": {"a": 5.672, "c": 22.955}, "sites": [["Sr", "2a", 0, 0, 0.25], ["Sr", "4d", "1/3", "2/3", 0.0297], ["Sr", "4d", "1/3", "2/3", 0.3583], ["Nb", "4c", 0, 0, 0.0906], ["Nb", "4d", "1/3", "2/3", 0.1972], ["O", "6f", 0.4568, 0, 0.25], ["O", "12g", 0.1024, 0.3321, 0.4444], ["O", "12g", 0.1198, 0.3322, 0.6539]], "relaxed_in": "r²SCAN", "starting_structure": "a measured one from the Crystallography Open Database"}, "measured": ["The measured optical gap is 4.04 eV, at an unstated temperature, from the onset of diffuse reflectance, on a powder, taken here to be of the form with space group P-3c1 (Miseki et al., Energy & Environmental Science, 2009).", "A measured optical gap includes the effect of vibrations, which usually narrow it, by as much as 1 eV in the widest gaps. The exciton's binding lowers it too, and only some calculations include that. It can lie above a calculated one where the gap is indirect or forbidden, or where it is read from a Tauc plot, which depends on the kind of transition that is assumed."], "ground_state": {"method": "r²SCAN", "program": "dft", "energy_above_hull_meV_per_atom": 0, "band_gap_eV": 3.42, "magnetic_order": "none"}, "notes_on_the_results": {"notes": ["The gap with spin–orbit coupling is HSE06's, less the 0.02 eV that the coupling takes from the gap in r²SCAN on this structure."]}, "run_times": {"this_property": ["HSE06 single point (48 atoms, 16 k-points): 1.8 min on 16 vCPUs (AMD EPYC).", "r²SCAN+SOC single point with band energies (48 atoms, 16 k-points, with a search for the band edges): 50 min on 16 vCPUs (AMD EPYC).", "Together these used 14 vCPU-hours.", "Of these, the runs added for a study of the band edges with spin–orbit coupling used 13 vCPU-hours."]}}